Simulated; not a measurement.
{"formula": "GeI2", "space_group": "P-3m1", "property": "electric field gradients and quadrupole couplings", "method": {"name": "r²SCAN+rVV10", "program": "dft", "known_error": "In our tests on 74 crystals, 83 quadrupole couplings of various elements lay typically 10% from the measured ones, and within 25% four times in five, though small ones can be far off."}, "notes": ["The gradients are for atoms at rest. Vzz is the tensor's principal value of largest size. A coupling is the size of eQVzz/h, for the isotope's tabulated quadrupole moment Q (Stone, IAEA, INDC(NDS)-0833, 2021).", "Spin–orbit coupling is left out, which can move the gradients at and beside I. In our tests it moved some heavy elements' by next to nothing, and Bi's in Bi₂Se₃ by over half.", "The remaining notes are on the crystal's structure and ground state.", "The gap of a halide in r²SCAN+rVV10 is typically 25 to 35% too narrow, by our tests.", "With spin–orbit coupling a gap in r²SCAN+rVV10 is usually too narrow, so it needn't be nearer the real one than the gap without."], "structure": {"cell": {"a": 4.223, "c": 6.895}, "sites": [["Ge", "1a", 0, 0, 0], ["I", "2d", "1/3", "2/3", 0.2534]], "relaxed_in": "r²SCAN+rVV10", "starting_structure": "a calculated one from the Materials Cloud three-dimensional crystals database, as copied in the data set Massive Atomic Diversity"}, "values": {"sites": {"Ge": {"Vzz_1e21_V_per_m2": 0.43, "asymmetry": 0.0, "isotope": "73Ge", "quadrupole_coupling_size_MHz": 2.03, "highest_NQR_line_MHz": 0.339}, "I": {"Vzz_1e21_V_per_m2": 1.05, "asymmetry": 0.0, "Vzz_axis": "along c", "isotope": "127I", "quadrupole_coupling_size_MHz": 17.4, "highest_NQR_line_MHz": 5.22}}}, "ground_state": {"method": "r²SCAN+rVV10", "program": "dft", "energy_above_hull_meV_per_atom": 0, "magnetic_order": "none"}, "notes_on_the_results": {"notes": ["By Löwdin's projections, I's p orbital along the axis of Vzz holds 1.72 electrons, and the two across it 1.70 each on average. These counts move charge from anions to cations, so they compare only between sites with like neighbours, and to about 0.03 electron. In our tests an imbalance of under 0.2 electron followed the gradient poorly."]}, "run_times": {"this_property": ["r²SCAN+rVV10 single point with electric field gradients (3 atoms, 450 k-points): 7 s on 4 vCPUs (AMD EPYC).", "r²SCAN+rVV10 single point (3 atoms, 450 k-points): 7 s on 4 vCPUs (AMD EPYC).", "Together these used 56 vCPU-seconds."]}}